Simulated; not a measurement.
{"material": "amorphous SiO₂/largely crystalline HfO₂ with an oxide layer of 75% Al and 25% Zr", "family": "dipole layers between amorphous silica and largely crystalline hafnia", "design": {"dopant": "Al", "codopant": "Zr", "share": 25}, "added_cations_1e14_per_cm2": {"Al": 5.44, "Zr": 1.81}, "method": "Learned potentials made this structure. NEP89 quenched the two films, and PET-MAD relaxed them, and then, with every mass set to 25 u, melted the middle of the stack at 5000 K, held it at 3200 K for 4.5 ps, cooled it to 1400 K in 9 ps and then to 100 K, and relaxed it. r²SCAN at 500 eV (PAW, Γ point, dipole correction) then relaxed it for up to 12 steps, towards 0.12 eV/Å. Atoms tagged 0 stayed where the potentials put them, and those tagged 2 moved as one body. The undoped stacks' and crystalline oxides' values were calculated beforehand in the DFT code, with the same PAW files. A threshold shift is the vacuum step of a blank, which is the same stack with a layer of HfO₂, less this stack's.", "check_against_measurements": "This method missed its check: for six elements, differences between mean shifts were 0.32 V off, where 0.25 was allowed and predicting no change gives 0.44. That supports a large change's direction, and not its size. The other quantities are unchecked. Measured with Al alone, in other stacks: +40 mV for each 10¹⁴/cm² (Suarez-Segovia et al., IEEE Electron Device Letters), and +0.12 V for 0.56 nm of its oxide (Zheng et al., IEEE Transactions on Electron Devices, 2022). No measured shift was compared for Zr.", "limits": "There is no silicon channel, gate metal or fixed charge, and the layer was put at the interface by hand. The potentials have no explicit long-range electrostatics. PET-MAD's energies favour large dipoles more than r²SCAN's do, so it probably exaggerates differences between layers. The slab's free faces can set its gap. The melt's height is fixed by an assumed volume for each oxide, which the added thickness mostly repeats.", "note": "This is one small glass. Its step scatters from glass to glass by 0.6 to 1.2 V, depending on the layer, so only the mean of many is a prediction. A state's shares are as the DFT code divides it among the atoms, and another division would give other shares.", "zero_of_the_shifts": "The blank only adds HfO₂ to HfO₂, which should shift nothing, yet its vacuum step lies 0.26 ± 0.05 V from that of the stack with no layer, for an unknown cause. So the zero of these shifts is unsure by about that much, and those from the blank were mostly more negative than the measured ones.", "threshold_shift_of_all_cells_V": {"mean": 0.137, "standard_error": 0.077, "cells": 126, "mean_from_the_stack_with_no_layer": 0.397}, "r2SCAN": {"vacuum_step_hafnia_less_silica_eV": -1.528, "slab_gap_eV": 4.403, "highest_filled_state_shares": {"O": 0.95, "Si": 0.01, "Hf": 0.01, "Al": 0.03, "Zr": 0.0}, "lowest_empty_state_shares": {"O": 0.39, "Si": 0.0, "Hf": 0.61, "Al": 0.0, "Zr": 0.0}, "threshold_shift_V": 0.76, "largest_force_left_eV_per_angstrom": 0.256, "dopants": {"Al": {"effective_coordination_number": 4.22, "oxygen_bond_angstrom": 1.798, "share_of_its_oxygens_on_Si": 0.32, "share_of_its_oxygens_on_Hf": 0.53}, "Zr": {"effective_coordination_number": 4.5, "oxygen_bond_angstrom": 2.059, "share_of_its_oxygens_on_Si": 0.3, "share_of_its_oxygens_on_Hf": 0.6}}, "Si_O_Si_bridges": 44, "oxygens_on_one_Si": 8, "O_O_bonds": 0}, "structure_from_the_learned_potentials": {"cell_angstrom": [10.5, 10.5, 29.0], "elements": "O Si Si O O Si Si O O Si O O O O O O Si Si O O O O O Si O O O O O Si O O Si Si Si O O O O O Si O Si O O Si O Si O O O O O O Si Si Si O Si O Si O O O O O Si Si Si O O O O O Hf O O O O O Hf O Hf O Hf O O O O Hf O O O O O Hf O Hf Hf O Hf O O Hf Hf O O O O Hf O O Hf O O Hf Hf O Hf Hf O Hf Hf O O O Hf O O O O Hf O Hf O O Hf Hf O O O O O O O O O Al O O O O O O Al Al O Al O O Zr O Zr Al Al", "tags": "100010010110110111110011000011111010011100101100100110011100101100100111222212212121221211222221122221211212112212211212111111212112211222111111111111111111111111111", "positions_angstrom": [[2.009, 2.222, 11.188], [0.858, 0.258, 6.827], [0.683, 7.931, 6.479], [0.767, 7.976, 8.109], [8.455, 9.996, 17.181], [5.648, 7.048, 6.733], [1.409, 3.101, 6.892], [3.075, 5.032, 16.437], [6.904, 7.275, 5.681], [2.863, 1.859, 12.55], [0.272, 9.414, 12.408], [8.52, 2.298, 8.354], [6.885, 2.079, 13.092], [5.667, 10.458, 12.048], [2.857, 6.079, 8.199], [2.611, 0.241, 12.595], [2.386, 6.635, 12.729], [5.9, 1.576, 11.96], [9.725, 7.408, 11.134], [1.954, 9.054, 10.45], [10.346, 3.455, 6.634], [1.143, 9.414, 5.945], [2.454, 2.492, 13.985], [9.592, 9.006, 11.349], [4.306, 6.373, 6.078], [8.108, 4.556, 7.133], [7.948, 8.412, 7.766], [8.141, 2.042, 5.881], [8.078, 9.356, 11.81], [7.703, 2.613, 9.75], [0.513, 4.151, 10.557], [2.364, 6.355, 11.111], [5.753, 6.493, 11.303], [8.178, 8.204, 6.145], [6.504, 9.283, 11.375], [1.36, 10.481, 8.35], [1.685, 6.778, 5.951], [4.41, 2.192, 12.173], [6.363, 9.347, 9.772], [2.761, 8.283, 12.868], [8.206, 0.493, 6.435], [6.148, 6.028, 7.882], [9.608, 4.146, 14.5], [6.993, 0.261, 7.53], [0.939, 6.455, 13.374], [1.883, 9.433, 12.048], [1.627, 2.932, 8.479], [8.802, 3.104, 6.958], [9.97, 9.598, 9.891], [5.395, 8.51, 7.463], [6.852, 3.969, 9.384], [8.892, 2.634, 10.857], [4.69, 6.462, 10.095], [9.749, 0.4, 6.949], [2.838, 5.842, 6.605], [1.828, 3.338, 10.036], [8.681, 6.315, 10.626], [7.176, 6.883, 10.67], [6.639, 9.308, 8.198], [1.596, 1.596, 6.259], [9.766, 3.8, 11.541], [2.412, 4.269, 6.319], [5.616, 8.007, 12.068], [6.542, 1.72, 10.443], [9.667, 7.594, 5.956], [8.064, 9.692, 5.44], [3.235, 5.829, 9.803], [0.899, 9.18, 9.2], [7.376, 5.182, 8.45], [8.721, 5.883, 9.08], [10.141, 3.538, 13.08], [3.176, 4.234, 10.008], [4.562, 6.498, 21.749], [4.232, 8.248, 23.56], [3.083, 9.998, 23.134], [7.041, 4.748, 23.513], [0.572, 4.676, 19.931], [9.485, 8.251, 23.557], [7.084, 10.002, 21.554], [0.619, 1.261, 19.89], [0.42, 1.248, 22.027], [0.41, 4.402, 15.443], [5.676, 4.747, 22.035], [8.449, 8.229, 19.136], [3.086, 2.998, 23.131], [1.789, 4.754, 23.51], [5.734, 3.863, 14.945], [7.089, 6.492, 21.552], [0.277, 1.54, 15.96], [7.39, 9.988, 19.306], [4.56, 2.998, 21.741], [4.558, 10.001, 21.749], [9.811, 6.502, 21.744], [1.787, 1.248, 23.5], [9.484, 4.754, 23.56], [1.735, 10.101, 19.391], [5.517, 6.261, 17.917], [8.34, 6.498, 23.137], [5.674, 1.25, 22.038], [9.482, 1.244, 23.555], [8.338, 2.999, 23.142], [5.904, 10.216, 17.792], [1.834, 3.002, 21.547], [1.812, 2.907, 19.4], [4.407, 4.574, 17.92], [7.09, 2.999, 21.556], [3.121, 1.329, 19.816], [9.81, 3.002, 21.752], [8.593, 3.084, 15.142], [9.014, 1.548, 16.915], [9.804, 9.998, 21.739], [7.043, 8.248, 23.506], [9.686, 4.755, 18.22], [1.834, 9.995, 21.546], [1.838, 6.498, 21.547], [7.152, 3.019, 19.395], [7.116, 6.44, 19.273], [4.229, 1.253, 23.559], [4.839, 8.252, 17.809], [3.086, 6.497, 23.135], [3.054, 4.637, 19.355], [4.476, 1.167, 18.426], [1.734, 6.396, 19.498], [6.167, 6.647, 14.602], [8.337, 3.288, 17.716], [0.574, 3.294, 17.831], [0.425, 4.752, 22.032], [3.06, 2.478, 17.506], [1.791, 8.25, 23.504], [8.376, 4.831, 19.709], [5.882, 4.726, 19.865], [8.338, 9.998, 23.136], [7.04, 1.252, 23.514], [9.811, 8.298, 17.434], [5.863, 8.236, 19.706], [4.231, 4.744, 23.554], [0.424, 8.252, 22.029], [5.672, 8.25, 22.035], [1.048, 8.262, 19.995], [5.912, 1.212, 19.925], [0.185, 6.535, 18.226], [8.327, 1.23, 19.06], [0.553, 9.723, 17.839], [3.023, 7.127, 18.159], [3.843, 7.904, 15.911], [8.204, 6.12, 17.378], [7.216, 1.219, 15.888], [2.569, 6.745, 16.428], [3.674, 6.082, 13.6], [8.958, 5.655, 14.534], [9.076, 7.899, 15.495], [5.8, 9.716, 14.784], [6.608, 8.175, 16.645], [5.759, 5.232, 12.242], [7.591, 6.851, 15.795], [10.372, 6.812, 14.74], [3.479, 9.805, 18.303], [5.295, 5.18, 13.931], [5.592, 2.916, 18.014], [0.998, 7.339, 15.977], [1.698, 2.892, 15.888], [8.797, 5.082, 11.616], [4.841, 8.206, 14.203], [6.868, 9.963, 16.216], [6.92, 2.588, 14.747]]}, "structure_after_r2SCAN": {"cell_angstrom": [10.5, 10.5, 29.0], "elements": "O Si Si O O Si Si O O Si O O O O O O Si Si O O O O O Si O O O O O Si O O Si Si Si O O O O O Si O Si O O Si O Si O O O O O O Si Si Si O Si O Si O O O O O Si Si Si O O O O O Hf O O O O O Hf O Hf O Hf O O O O Hf O O O O O Hf O Hf Hf O Hf O O Hf Hf O O O O Hf O O Hf O O Hf Hf O Hf Hf O Hf Hf O O O Hf O O O O Hf O Hf O O Hf Hf O O O O O O O O O Al O O O O O O Al Al O Al O O Zr O Zr Al Al", "tags": "100010010110110111110011000011111010011100101100100110011100101100100111222212212121221211222221122221211212112212211212111111212112211222111111111111111111111111111", "positions_angstrom": [[1.897, 2.095, 11.072], [0.858, 0.258, 6.827], [0.683, 7.931, 6.479], [0.767, 7.976, 8.109], [8.126, 9.735, 16.989], [5.648, 7.048, 6.733], [1.409, 3.101, 6.892], [2.708, 4.945, 16.101], [6.904, 7.275, 5.681], [2.772, 1.788, 12.418], [0.234, 9.35, 12.41], [8.52, 2.298, 8.354], [6.708, 2.026, 12.968], [5.55, 10.404, 11.897], [2.857, 6.079, 8.199], [2.556, 0.187, 12.6], [2.292, 6.583, 12.612], [5.778, 1.512, 11.81], [9.636, 7.377, 11.17], [1.943, 9.064, 10.44], [10.346, 3.455, 6.634], [1.143, 9.414, 5.945], [2.316, 2.519, 13.783], [9.545, 8.98, 11.344], [4.306, 6.373, 6.078], [8.108, 4.556, 7.133], [7.948, 8.412, 7.766], [8.141, 2.042, 5.881], [8.032, 9.336, 11.824], [7.667, 2.587, 9.726], [0.457, 4.1, 10.544], [2.192, 6.369, 10.992], [5.711, 6.407, 11.255], [8.178, 8.204, 6.145], [6.466, 9.231, 11.357], [1.36, 10.481, 8.35], [1.685, 6.778, 5.951], [4.29, 2.139, 11.984], [6.388, 9.283, 9.76], [2.707, 8.203, 12.801], [8.206, 0.493, 6.435], [6.148, 6.028, 7.882], [9.301, 4.266, 14.321], [6.993, 0.261, 7.53], [0.875, 6.403, 13.322], [1.848, 9.38, 12.042], [1.627, 2.932, 8.479], [8.802, 3.104, 6.958], [9.953, 9.558, 9.891], [5.395, 8.51, 7.463], [6.852, 3.969, 9.384], [8.832, 2.554, 10.864], [4.597, 6.472, 10.103], [9.749, 0.4, 6.949], [2.838, 5.842, 6.605], [1.78, 3.31, 10.026], [8.642, 6.274, 10.595], [7.118, 6.789, 10.588], [6.639, 9.308, 8.198], [1.596, 1.596, 6.259], [9.71, 3.737, 11.509], [2.412, 4.269, 6.319], [5.636, 7.922, 12.054], [6.474, 1.673, 10.322], [9.667, 7.594, 5.956], [8.064, 9.692, 5.44], [3.163, 5.812, 9.79], [0.899, 9.18, 9.2], [7.376, 5.182, 8.45], [8.746, 5.878, 9.046], [10.095, 3.56, 13.068], [3.12, 4.221, 10.063], [4.236, 6.293, 21.314], [3.906, 8.042, 23.125], [2.757, 9.792, 22.699], [6.714, 4.543, 23.079], [0.284, 4.453, 19.489], [9.159, 8.045, 23.122], [6.757, 9.796, 21.12], [0.344, 1.09, 19.515], [0.093, 1.043, 21.593], [-0.071, 4.411, 15.51], [5.35, 4.542, 21.601], [8.152, 7.972, 18.83], [2.76, 2.792, 22.697], [1.462, 4.548, 23.075], [5.281, 3.624, 14.832], [6.763, 6.287, 21.118], [-0.048, 1.483, 15.428], [7.07, 9.769, 18.959], [4.233, 2.793, 21.306], [4.232, 9.795, 21.315], [9.484, 6.296, 21.309], [1.461, 1.043, 23.065], [9.158, 4.548, 23.126], [1.447, 9.965, 18.99], [5.224, 6.109, 17.503], [8.013, 6.293, 22.702], [5.348, 1.045, 21.604], [9.156, 1.038, 23.121], [8.012, 2.794, 22.707], [5.609, 10.041, 17.407], [1.508, 2.797, 21.113], [1.577, 2.738, 19.012], [4.17, 4.38, 17.441], [6.763, 2.793, 21.121], [2.84, 1.139, 19.407], [9.484, 2.797, 21.317], [8.08, 3.448, 14.83], [9.038, 1.157, 16.838], [9.478, 9.793, 21.304], [6.717, 8.042, 23.071], [9.42, 4.493, 17.732], [1.508, 9.79, 21.112], [1.512, 6.292, 21.113], [6.887, 2.79, 18.977], [6.842, 6.196, 18.863], [3.902, 1.047, 23.125], [4.546, 8.107, 17.451], [2.76, 6.292, 22.7], [2.778, 4.471, 18.88], [4.182, 0.992, 17.992], [1.432, 6.178, 19.072], [6.044, 6.337, 14.392], [8.149, 2.923, 17.38], [0.246, 2.894, 17.522], [0.099, 4.547, 21.598], [2.77, 2.332, 17.089], [1.465, 8.045, 23.069], [8.083, 4.6, 19.254], [5.572, 4.506, 19.421], [8.011, 9.792, 22.701], [6.714, 1.047, 23.08], [9.617, 8.194, 17.249], [5.558, 8.06, 19.318], [3.904, 4.538, 23.12], [0.097, 8.046, 21.594], [5.346, 8.044, 21.601], [0.643, 8.112, 19.44], [5.588, 1.002, 19.503], [-0.11, 6.29, 17.811], [8.07, 0.978, 18.892], [0.097, 9.923, 17.483], [2.747, 7.016, 17.853], [3.58, 7.769, 15.614], [7.894, 5.885, 16.996], [7.249, 1.085, 15.634], [2.29, 6.667, 16.117], [3.567, 5.928, 13.382], [8.817, 5.828, 14.189], [8.867, 7.9, 15.335], [5.5, 9.818, 14.52], [6.272, 8.062, 16.079], [5.699, 5.079, 12.095], [7.462, 6.692, 15.442], [10.207, 6.942, 14.514], [3.15, 9.649, 17.874], [5.084, 4.957, 13.734], [5.335, 2.699, 17.592], [0.778, 7.463, 15.796], [1.354, 2.838, 15.558], [8.728, 5.008, 11.542], [4.885, 8.057, 14.156], [6.654, 9.902, 15.88], [6.666, 2.498, 14.634]]}, "run_times": ["melt and quench of 2 cells with the learned potential PET-MAD, 64 runs (165 atoms): 2,112 to 6,407 s each on 4 vCPUs (AMD EPYC, Intel Xeon).", "r²SCAN relaxation, 128 runs (165 atoms): 99 to 1,020 s each on 16 vCPUs (AMD EPYC, Intel Xeon).", "HSE06 single point, 3 runs (165 atoms): 383 to 416 s each on 16 vCPUs (AMD EPYC)."]}